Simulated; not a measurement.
{"conductor": "Ir (fcc)", "boundary": "Σ55 (9-52)[11-2] symmetric tilt boundary", "disorientation_deg": 38.6, "series": ["The resistance of grain boundaries in Ir (fcc): symmetric tilt about [11-2]", "The resistance of the Σ55 (9-52)[11-2] symmetric tilt boundary in cubic conductors"], "method": "Landauer transmission at zero bias between two semi-infinite perfect crystals, from plane-wave PAW DFT in our DFT code, in r²SCAN, PBEsol, LAK (the meta-GGA of Lebeda, Aschebrock and Kümmel) and PBEsol+SOC (with spin–orbit coupling), all on one structure. The junction's potential comes from a slab of 271 atoms, with about 15 Å or more of each crystal, k-points that span 38 Å or more, a Gaussian smearing of 0.1 eV and no search for lower electronic states. Each crystal's potential comes from a bulk run of its own. The plane waves fade out smoothly around 570 eV in r²SCAN, 330 eV in PBEsol, 570 eV in LAK and 330 eV in PBEsol+SOC. The conductance per area, G, is averaged over the electrons' energies at 300 K, with the atoms at rest, and is summed over 190 inequivalent k-points in r²SCAN, which the program refined. With G₁ and G₂ the perfect crystals' ballistic conductances, the specific resistance is 1/G − (1/G₁ + 1/G₂)/2, a formula that takes the arriving electrons' directions to be randomised. 1 fΩ m² is 10⁻¹⁵ Ω m². In r²SCAN, PBEsol, LAK and PBEsol+SOC we left out the program's second self-consistent run, at 300 K and on refined k-points.", "structure_found_by": "The clean boundary is flat, ordered and at 0 K. 2,894 trials on interatomic potentials, ranked by the learned potential PET-MAD, proposed its forms. r²SCAN relaxed the best in a periodic bicrystal, whose boundaries are about 14 Å apart, and this is the lowest that ended soundly, or the simplest that ties with it. It was then set between two perfect crystals at r²SCAN's lattice, which were held at the offset of that bicrystal's grains, and r²SCAN relaxed the 20 Å between them again, in a slab with about 7 Å or more of each.", "tests": "On 15 ordered grain boundaries in 11 conductors, 25 Å of each crystal in the slab changed the resistance by at most 0.5%. Relaxing a region about 10 Å thicker around each of those boundaries changed its resistance by at most 2%. As a second code, SIESTA with TBtrans repeated 200 of our smaller ordered boundaries in PBEsol, on the same structures and by the same formula. Of those, 95 had a guest, and 183 were drawn at random. It gave no result on 2 more. Our DFT code's whole resistance differed from SIESTA's by a median 1.3%, and by at most 20%.", "lab_check": "This method missed its lab check. As a share of what measured polycrystals show for each boundary crossed, which is itself uncertain by up to twofold, the median resistance of clean coincidence boundaries was about 90% in Al, 20% in Cu and 20% in Ni. Against less certain measurements it was about 50% in Au and 80% in Mo. Aluminium's coherent twin resisted 9 times as much as in its one measurement, in each of two programs. Earlier studies by this method missed too, as real boundaries in bulk metals resisted more than the calculated ones.", "doubts": ["Some of these results are doubtful; see the notes after them."], "results": {"r²SCAN": {"specific_resistance_fOhm_m2": 0.618, "conductance_per_fOhm_m2": 0.8999, "perfect_crystal's_ballistic_conductance_per_fOhm_m2": 2.03, "percent_of_channels_reflected": 55.6, "program's_estimate_of_the_k_sum's_error_in_the_conductance_percent": 0.8}, "PBEsol": {"specific_resistance_fOhm_m2": 0.603, "conductance_per_fOhm_m2": 0.9162, "perfect_crystal's_ballistic_conductance_per_fOhm_m2": 2.05, "percent_of_channels_reflected": 55.2, "program's_estimate_of_the_k_sum's_error_in_the_conductance_percent": 0.8}, "LAK": {"specific_resistance_fOhm_m2": 0.653, "conductance_per_fOhm_m2": 0.8667, "perfect_crystal's_ballistic_conductance_per_fOhm_m2": 2.0, "percent_of_channels_reflected": 56.6, "program's_estimate_of_the_k_sum's_error_in_the_conductance_percent": 0.8}, "PBEsol+SOC": {"specific_resistance_fOhm_m2": 0.638, "conductance_per_fOhm_m2": 0.8663, "perfect_crystal's_ballistic_conductance_per_fOhm_m2": 1.94, "percent_of_channels_reflected": 55.3, "program's_estimate_of_the_k_sum's_error_in_the_conductance_percent": 0.8}}, "range_across_methods_as_percent_of_their_mean": 8.0, "resistivity_that_one_such_boundary_across_a_line_every_10_nm_would_add_uOhm_cm": {"r²SCAN": 6.18, "PBEsol": 6.03, "LAK": 6.53, "PBEsol+SOC": 6.38}, "copper_calculated_likewise": {"boundary": "Σ55 (9-52)[11-2] symmetric tilt boundary", "specific_resistance_fOhm_m2": {"r²SCAN": 0.11, "PBEsol": 0.109, "LAK": 0.113}, "this_boundary's_over_that": {"r²SCAN": 5.6, "PBEsol": 5.5, "LAK": 5.8}}, "the_boundary": {"about": "In r²SCAN, for the clean boundary in the periodic bicrystal. A bond joins atoms within 3.28 Å. An atom is disturbed if its neighbours lie, as a root mean square, over a tenth of the shortest bond from their places in either grain.", "lattice_constants_A": [3.845, 3.845, 3.845], "energy_J_m2": 1.882, "excess_volume_A3_per_A2": 0.39, "repeat's_area_A2": 77.5, "the_boundary's_plane_is": "no mirror or glide plane", "disturbed_atoms_per_nm2": 36.1, "net_bonds_missing_per_nm2": 25.8, "shortest_distances_A": {"bicrystal": {"Ir–Ir": 2.48}, "bulk": {"Ir–Ir": 2.72}}}, "its_electrons": {"method": "r²SCAN", "percent_reflected_at_0.15_eV_below_the_Fermi_level_at_it_and_0.15_eV_above": [56, 56, 55], "least_and_most_Bader_charge_e": {"between_the_crystals": {"Ir": [-0.05, 0.04]}, "in_the_lower_crystal": {"Ir": 0.0}}}, "structure": {"repeat_in_the_plane_A": [[4.7091, 0.0, 0.0], [1.5697, 16.4632, 0.0]], "lower_crystal": {"fills_the_heights_below_A": 3.96, "vectors_A": [[-4.7091, 0.0, 0.0], [-1.5697, -16.4632, 0.0], [0.7849, 4.6396, 0.1833]], "atoms_A": [["Ir", 5.336, 13.301, 6.985]]}, "atoms_between_A": [["Ir", 3.769, 4.923, 4.05], ["Ir", 4.551, 9.563, 4.234], ["Ir", 5.337, 14.21, 4.412], ["Ir", 4.551, 2.386, 4.598], ["Ir", 5.335, 7.016, 4.793], ["Ir", 1.412, 11.661, 4.97], ["Ir", 2.195, 16.305, 5.155], ["Ir", 1.41, 4.472, 5.341], ["Ir", 2.195, 9.115, 5.509], ["Ir", 2.982, 13.768, 5.683], ["Ir", 2.196, 1.93, 5.9], ["Ir", 2.977, 6.562, 6.08], ["Ir", 3.763, 11.211, 6.251], ["Ir", 4.55, 15.856, 6.447], ["Ir", 3.756, 4.02, 6.633], ["Ir", 4.546, 8.657, 6.79], ["Ir", 5.333, 13.32, 6.962], ["Ir", 4.551, 1.488, 7.161], ["Ir", 0.626, 6.102, 7.359], ["Ir", 1.412, 10.764, 7.531], ["Ir", 2.2, 15.419, 7.736], ["Ir", 1.398, 3.578, 7.932], ["Ir", 2.188, 8.215, 8.078], ["Ir", 2.984, 12.876, 8.222], ["Ir", 2.207, 1.045, 8.457], ["Ir", 2.982, 5.658, 8.642], ["Ir", 3.78, 10.3, 8.789], ["Ir", 4.572, 14.966, 9.015], ["Ir", 3.759, 3.122, 9.222], ["Ir", 4.542, 7.752, 9.351], ["Ir", 5.33, 12.431, 9.505], ["Ir", 4.558, 0.596, 9.737], ["Ir", 0.612, 5.202, 9.955], ["Ir", 1.412, 9.843, 10.079], ["Ir", 2.237, 14.518, 10.289], ["Ir", 1.383, 2.674, 10.51], ["Ir", 2.159, 7.298, 10.614], ["Ir", 2.941, 11.973, 10.712], ["Ir", 2.19, 0.146, 11.049], ["Ir", 2.961, 4.746, 11.239], ["Ir", 3.777, 9.383, 11.344], ["Ir", 4.594, 14.083, 11.583], ["Ir", 3.725, 2.232, 11.855], ["Ir", 4.492, 6.846, 11.976], ["Ir", 5.269, 11.508, 12.072], ["Ir", 6.154, 16.217, 12.254], ["Ir", 0.666, 4.272, 12.56], ["Ir", 1.505, 8.865, 12.664], ["Ir", 2.342, 13.525, 12.777], ["Ir", 1.381, 1.818, 13.047], ["Ir", 2.125, 6.431, 13.103], ["Ir", 2.889, 11.057, 13.117], ["Ir", 5.474, 14.815, 14.18], ["Ir", 4.917, 10.203, 14.37], ["Ir", 4.17, 5.596, 14.387], ["Ir", 3.362, 0.905, 14.421], ["Ir", 4.024, 12.723, 14.733], ["Ir", 3.234, 8.119, 14.841], ["Ir", 2.45, 3.47, 14.94], ["Ir", 3.186, 15.251, 15.266], ["Ir", 2.517, 10.614, 15.61], ["Ir", 1.768, 6.007, 15.658], ["Ir", 0.965, 1.397, 15.698], ["Ir", 1.7, 13.199, 16.029], ["Ir", 0.95, 8.534, 16.203], ["Ir", 4.866, 3.917, 16.274], ["Ir", 5.584, 15.784, 16.54], ["Ir", 4.895, 11.098, 16.812], ["Ir", 4.121, 6.457, 16.904], ["Ir", 3.318, 1.842, 16.993], ["Ir", 4.069, 13.634, 17.286], ["Ir", 3.318, 8.962, 17.488], ["Ir", 2.523, 4.342, 17.587], ["Ir", 3.257, 16.212, 17.798], ["Ir", 2.519, 11.561, 18.07], ["Ir", 1.756, 6.89, 18.209], ["Ir", 0.956, 2.272, 18.328], ["Ir", 1.715, 14.11, 18.565], ["Ir", 0.952, 9.442, 18.772], ["Ir", 4.873, 4.807, 18.896], ["Ir", 4.063, 0.203, 19.085], ["Ir", 4.862, 12.018, 19.32], ["Ir", 4.093, 7.345, 19.485], ["Ir", 3.297, 2.717, 19.613], ["Ir", 4.065, 14.56, 19.829], ["Ir", 3.303, 9.89, 20.044], ["Ir", 2.519, 5.244, 20.194], ["Ir", 1.718, 0.627, 20.365], ["Ir", 2.512, 12.453, 20.591], ["Ir", 1.734, 7.797, 20.766], ["Ir", 0.939, 3.159, 20.911], ["Ir", 1.715, 15.0, 21.104], ["Ir", 5.655, 10.349, 21.303], ["Ir", 4.873, 5.695, 21.473], ["Ir", 4.076, 1.077, 21.669], ["Ir", 4.866, 12.907, 21.87], ["Ir", 4.088, 8.25, 22.05], ["Ir", 3.296, 3.612, 22.211], ["Ir", 4.076, 15.451, 22.397], ["Ir", 3.3, 10.805, 22.587], ["Ir", 2.515, 6.152, 22.76], ["Ir", 1.724, 1.522, 22.943], ["Ir", 2.51, 13.354, 23.138], ["Ir", 1.732, 8.704, 23.331], ["Ir", 0.945, 4.06, 23.501], ["Ir", 1.725, 15.894, 23.687], ["Ir", 5.655, 11.252, 23.877]], "upper_crystal": {"fills_the_heights_above_A": 23.96, "vectors_A": [[4.7091, 0.0, 0.0], [1.5697, 16.4632, 0.0], [-0.7849, -4.6396, 0.1833]], "atoms_A": [["Ir", 0.943, 3.162, 20.935]]}}, "notes_on_the_results": {"doubts": ["In the transmission's longer slab r²SCAN leaves a force of 0.12 eV/Å on a relaxed atom."]}, "run_times": ["r²SCAN relaxation between two leads, in our DFT code (183 atoms): 46 s on one H100.", "r²SCAN transmission in our DFT code (271 atoms): 537 s on one H100.", "PBEsol transmission in our DFT code (271 atoms): 439 s on one H100.", "LAK transmission in our DFT code (271 atoms): 561 s on one H100.", "PBEsol+SOC transmission in our DFT code (271 atoms): 3,289 s on one H100."]}